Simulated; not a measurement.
{"formula": "EuPb2Bi", "space_group": "P4/mmm", "property": "plasma frequency and Fermi velocity", "method": {"name": "r²SCAN+rVV10", "program": "The DFT code and BoltzTraP2 26.3.1", "known_error": "In our tests on 28 metals, its plasma frequencies missed the measured ones by 13% in the median and were mostly too high, most of all in the magnets Fe and FeSn, at 1.7 and 2.6 times the measured."}, "notes": ["BoltzTraP2 interpolated the bands from 3864 irreducible k-points. The sums over the Fermi surface are at 300 K, without spin–orbit coupling. The plasma frequency is Drude's, unscreened. All electrons are taken to have one mean free path λ, which isn't calculated. Correlations that make electrons heavier are left out.", "These are the figures of the magnetic order that is given, and can change much with that order.", "The remaining notes are on the crystal's structure and ground state.", "r²SCAN puts Eu's filled 4f levels too high, which narrows the gap of a compound of divalent Eu or closes it, and its volume can be 5% too small."], "caution": "The crystal's structure or ground state is in some doubt; see the notes after the results.", "values": {"plasma_frequency_eV": 5.39, "rms_fermi_velocity_1e5_m_per_s": 7.32, "resistivity_times_mean_free_path_1e-16_ohm_m2": 13.6, "lowest_plasma_frequency_eV": 4.8, "highest_plasma_frequency_eV": 6.41, "resistivity_times_mean_free_path_along_best_axis_1e-16_ohm_m2": 10.3, "resistivity_times_mean_free_path_along_worst_axis_1e-16_ohm_m2": 16.2}, "structure": {"cell": {"a": 4.835, "c": 5.107}, "sites": [["Eu", "1a", 0, 0, 0], ["Pb", "2e", 0, 0.5, 0.5], ["Bi", "1c", 0.5, 0.5, 0]], "relaxed_in": "r²SCAN+rVV10", "starting_structure": "a calculated one from the Alexandria database"}, "ground_state": {"method": "r²SCAN+rVV10", "program": "dft", "energy_above_hull_meV_per_atom": 12, "magnetic_order": "antiferromagnetic"}, "notes_on_the_results": {"notes": ["The plasma frequency is 4.80 eV in the ab plane and 6.41 along c, with a root mean square of 5.39. On their own k-mesh, these sums have 0.62 states per eV and atom at the Fermi level.", "The resistivity times λ is 16.2 × 10⁻¹⁶ Ω m² in the ab plane and 10.3 along c, with a harmonic mean of 13.6.", "The remaining notes are on the crystal's structure and ground state.", "r²SCAN+rVV10 can choose the wrong magnetic order in a metal."]}, "run_times": {"this_property": ["r²SCAN+rVV10 single point with band energies, 15 runs (8 atoms, 384 k-points, spin-polarised): from 20 s (bands at 105 k-points) to 1.9 min (bands at 735 k-points) on 16 vCPUs, summing to 13 min.", "BoltzTraP2, band interpolation and Boltzmann transport, 5 runs (8 atoms): from 15 s (12 bands, 105 irreducible k-points) to 32 s (14 bands, 1,470 irreducible k-points) on 4 vCPUs (Intel Xeon), summing to 1.8 min.", "BoltzTraP2, band interpolation and Boltzmann transport (8 atoms, 14 bands, 3,864 irreducible k-points): 87 s on 32 vCPUs (Intel Xeon).", "Together these used 4.3 vCPU-hours."]}}